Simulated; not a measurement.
{"formula": "CaY2Ag3In3", "space_group": "Amm2", "property": "relaxed structure and formation energy", "method": {"name": "r²SCAN", "program": "dft", "known_error": "On alloys and other crystals with few anions or none in our tests, it missed measured formation enthalpies by 0.05 eV per atom and volumes by 1.5% on average. Its competing phases and elements may have used any of our builds. Put on one zero, their energies agreed within 0.13 meV per atom in nine of ten, but about one magnetic run in fifty ended in another state."}, "notes": ["A learned potential took the relaxation's first steps, and DFT finished it. No distortion of lower symmetry was looked for, except any that an order of spins or orbitals brings, so the crystal may be unstable against one.", "The hull is built from a list of measured and predicted phases of these elements, in the same method. Most of those were relaxed by a learned potential and then loosely by DFT, which in a few left the potential's cell as it was.", "In our tests the cohesive energies of 22 transition metals missed by 0.4 eV per atom on average, and a compound carries its elements' errors in proportion.", "The states at the Fermi level are averaged over about 0.1 eV.", "A label such as Ag1 counts that element's sites, in the structure's order.", "Our list of phases has no other structure of this formula, so none was compared."], "structure": {"cell": {"a": 3.84, "b": 13.769, "c": 7.962}, "sites": [["Ca", "2a", 0, 0, 0], ["Y", "4d", 0, 0.2003, 0.3996], ["Ag", "2a", 0, 0, 0.6006], ["Ag", "4e", 0.5, 0.1677, 0.1016], ["In", "2b", 0.5, 0, 0.3355], ["In", "4e", 0.5, 0.1342, 0.7332]], "relaxed_in": "r²SCAN", "before_relaxation": {"source": "a calculated one from the Open Quantum Materials Database", "space_group": "Amm2", "cell": {"a": 3.967, "b": 13.632, "c": 7.878}, "sites": [["Ca", "2a", 0, 0, 0], ["Y", "4d", 0, 0.202, 0.3942], ["Ag", "2a", 0, 0, 0.5963], ["Ag", "4e", 0.5, 0.1673, 0.0979], ["In", "2b", 0.5, 0, 0.3361], ["In", "4e", 0.5, 0.1318, 0.7281]]}}, "values": {"formation_energy_eV_per_atom": -0.484, "energy_above_hull_meV_per_atom": 10, "cohesive_energy_eV_per_atom": 3.39, "band_gap_eV": 0.0, "states_at_fermi_level_per_eV_per_atom": 0.48, "unenhanced_sommerfeld_coefficient_mJ_per_K2_per_mol_of_atoms": 1.14, "density_g_per_cm3": 6.99, "volume_Å3_per_atom": 23.39, "magnetic_order": "none", "dimensions_of_bonding": 3, "is_polar": true, "nearest_neighbours_Å": {"Ag–In": 2.85, "Y–Ag": 3.09, "Ca–Ag": 3.11}, "neighbours": {"Ca": "5 Ag (4 at 3.11 and 1 at 3.18 Å) and 6 In (2 at 3.29 and 4 at 3.41 Å)", "Y": "5 Ag (4 at 3.09 and 1 at 3.19 Å) and 6 In (2 at 3.26 and 4 at 3.40 Å)", "Ag1": "6 In (2 at 2.85 and 4 at 2.87 Å), 1 Ca at 3.18 Å and 2 Y at 3.19 Å", "Ag2": "3 In (1 at 2.92 and 2 at 2.97 Å), 4 Y at 3.09 Å and 2 Ca at 3.11 Å", "In1": "4 Ag (2 at 2.85 and 2 at 2.97 Å), 2 Ca at 3.29 Å and 4 Y at 3.40 Å", "In2": "4 Ag (2 at 2.87, 1 at 2.92 and 1 at 2.97 Å), 4 Y (2 at 3.26 and 2 at 3.40 Å) and 2 Ca at 3.41 Å"}, "shortest_distances_of_other_pairs_Å": {"In–In": 3.67, "Ca–Ca": 3.84, "Y–Y": 3.84, "Ag–Ag": 3.84}, "lowest_mixture_of_other_formulas": [{"formula": "YAgIn", "space_group": "P-62m", "share_of_atoms": 0.667, "formation_energy_eV_per_atom": -0.513, "structure_is_by_analogy": true}, {"formula": "CaAgIn", "space_group": "Pnma", "share_of_atoms": 0.333, "formation_energy_eV_per_atom": -0.455, "structure_is_by_analogy": true}], "energy_above_that_mixture_meV_per_atom": 10}, "notes_on_the_results": {"notes": ["The formation energy is relative to fcc Ca, hcp Y (ferromagnetic in r²SCAN, unlike the real metal; the moments lower that metal by about 40 meV per Y atom), fcc Ag and tetragonal In.", "No lower state came from starting with parallel or opposed spins."]}, "run_times": {"relaxation_and_ground_state": ["The learned potential PET-MAD, first guess at the structure, which DFT may not use (9 atoms): 16 s on 4 vCPUs (AMD EPYC).", "r²SCAN single point, 9 runs (9 atoms): from 12 s (168 k-points, light settings) to 34 s (150 k-points, spin-polarised, light settings) on 4 vCPUs (AMD EPYC), summing to 3.5 min.", "r²SCAN single point, 4 runs (18 atoms, spin-polarised, light settings): from 18 s (90 k-points) to 22 s (84 k-points) on 16 vCPUs (AMD EPYC), summing to 81 s.", "r²SCAN relaxation, 2 runs (9 atoms): 14 s (180 k-points, 4 steps) and 27 s (420 k-points, 6 steps) on 16 vCPUs (AMD EPYC).", "r²SCAN single point with band energies (9 atoms, 224 k-points, bands at 205 k-points): 12 s on 16 vCPUs (AMD EPYC).", "Together these used 51 vCPU-minutes."]}}